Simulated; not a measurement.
{"material": "amorphous La₅₉Lu₃₁Hf₁₀ oxide", "family": "amorphous high-κ oxides", "design": {"base": "La", "second": "Lu", "second_percent": 31, "third": "Hf", "third_percent": 10, "fourth": null, "fourth_percent": 0, "nitrogen": 0}, "nominal_atomic_percent": {"Hf": 3.92, "La": 23.14, "Lu": 12.16, "O": 60.78}, "method": "The learned potential PET-MAD-S 1.6 cooled 6 melts of about 101 atoms (starting temperature 4100 to 4500 K) at 96 to 300 K/ps, with its pressure corrected to DFT's, to 45% of their starting temperature, and then to 300 K in a few ps. r²SCAN+rVV10 then relaxed each glass's atoms and volume at 0 K. Springs kept the hot anions from pairing. So fast a quench leaves more disorder than a real glass has, and the composition may really crystallise or unmix. VASP then calculated the cells in r²SCAN+rVV10 at one k-point, without spin. A cell counts as relaxed if no force is over 0.15 eV/Å. A learned potential proposes how the ions follow a strain or a field, and directions in which it slides are pinned. That can leave one cell's modulus a fifth too high. The moduli are Voigt's averages, an upper bound. Neighbours are counted within 1.32 times the cation's usual distance to its three nearest anions, and their means are over the cations. The mean bond length averages each kind of bond's median. The formation energy is from the elements' crystals and molecules, whose runs had their own cutoff and k-meshes, with no correction. The electrons' responses are plain r²SCAN's. The spectrum is of independent electrons on a finer mesh, with the empty bands raised by HSE06's shift. Tauc's line is fitted where α is 30,000 to 200,000 per cm, and no gap is given where it ends well below the cells' lowest transitions. The index is at 633 nm, from ε∞ in a finite field, with that spectrum's dispersion.", "check_against_measurements": {"summary": "Against measurements on dense films and bulk glasses of oxides and oxynitrides, this method's mean error, and its root-mean-square error in a change, were: density 1% low and 5% (45 cases); Young's modulus 18% low and 21% (29 cases); index 1% high and 3% (34 cases); dielectric constant κ 3% low and 37% (76 cases); Tauc gap 13% low and 23% (31 cases, and 1 with no value). Over amorphous materials of all sorts, they were 1% high and 2% for 50 bond lengths, and 1% high and 13% for 53 coordination numbers. No formation energy or thermal conductivity was compared.", "properties": {"density": {"bar": "met", "least_change_taken_as_resolved": "12%"}, "Young's modulus": {"bar": "missed, with an error in a change of 21% (23% among films), against a bar of 11% and 64% for predicting no change", "least_change_taken_as_resolved": "26%"}, "refractive index": {"bar": "missed, with an error in a change of 4.1% among films, against a bar of 3.5% and 19% for predicting no change", "least_change_taken_as_resolved": "7%"}, "dielectric constant κ": {"bar": "missed, with an error in a change of 37% (45% among films), against a bar of 15% and 90% for predicting no change", "least_change_taken_as_resolved": "57%"}, "Tauc gap": {"bar": "missed, with an error in a change of 23%, against a bar of 9% and 39% for predicting no change", "least_change_taken_as_resolved": "26%"}, "mean bond length": {"bar": "missed, with an error in a change of 2.7% among films, against a bar of 2% and 22% for predicting no change", "least_change_taken_as_resolved": "4%"}, "mean coordination number": {"bar": "missed, with an error in a change of 13% (15% among films), against a bar of 10% and 69% for predicting no change", "least_change_taken_as_resolved": "17%"}}}, "known_limit": "In the comparison with measurements, five of nine films with much La or Zr had a calculated κ of 1.6 to 1.8 times the measured one, though two of LaLuO₃ had a third too little. So a rise in κ that comes from adding either may not be real.", "density_g_per_cm3": {"mean": 7.269, "standard_error": 0.045, "cells": 5}, "youngs_modulus_gpa": {"mean": 90.173, "standard_error": 2.387, "cells": 5}, "refractive_index": {"mean": 2.052, "standard_error": 0.005, "cells": 3}, "static_dielectric_constant": {"mean": 22.316, "standard_error": 1.157, "cells": 3}, "tauc_gap_ev": {"mean": 4.988, "standard_error": 0.024, "cells": 3}, "mean_coordination": {"mean": 6.09, "standard_error": 0.05, "cells": 5}, "mean_bond_length_angstrom": {"mean": 2.348, "standard_error": 0.003, "cells": 5}, "formation_energy_ev_per_atom": {"mean": -3.69, "standard_error": 0.009, "cells": 5}, "reuss_lower_bound_on_youngs_modulus_gpa": 81.931, "neighbours": {"Hf": {"O": {"number": 5.8, "median_distance_angstrom": 2.081}}, "La": {"O": {"number": 6.339, "median_distance_angstrom": 2.449}}, "Lu": {"O": {"number": 5.71, "median_distance_angstrom": 2.22}}, "O": {"Hf": {"number": 0.374, "median_distance_angstrom": 2.081}, "La": {"number": 2.413, "median_distance_angstrom": 2.449}, "Lu": {"number": 1.142, "median_distance_angstrom": 2.22}}}, "spectrum": {"note": "Near and below the gap it includes the defect states that so fast a quench leaves.", "photon_energy_ev": [4.0, 4.5, 5.0, 5.5, 6.0, 6.5, 7.0, 7.5, 8.0], "epsilon_2": [0.0, 0.002, 0.061, 0.349, 1.108, 2.547, 4.135, 4.664, 4.557]}, "notes_on_the_results": {"remarks": ["2 of the 6 melts showed Bragg peaks at first, and ended amorphous only when cooled again, faster.", "Cell 4 gave no relaxation. The relaxation stalled.", "HSE06's highest filled and lowest empty levels at Γ, which may be a defect's, lie 4.45, 4.70, 4.63 eV apart in the cells. It puts the six levels on each side of the gap 1.12 eV further apart, on average, than r²SCAN does.", "Tauc's line is fitted to the cells' mean r²SCAN spectrum of independent electrons, raised by that much, where α is 30,000 to 200,000 cm⁻¹. α first reaches 10,000 cm⁻¹ at 5.15 eV and 100,000 cm⁻¹ at 5.90 eV.", "The cells' own indices are 2.051, 2.044, 2.060, and those cells' mean density is 7.300 g/cm³."]}, "run_times": ["melt and quench on the learned potential PET-MAD-S 1.6 (with VASP's single points, to correct its pressure), 6 runs (97 to 102 atoms): 6,726 to 17,999 s each on 4 vCPUs (AMD EPYC, Intel Xeon).", "r²SCAN+rVV10 relaxation in VASP, 6 runs (97 to 102 atoms): 2,692 to 8,545 s each on 16 vCPUs (AMD EPYC, Intel Xeon).", "r²SCAN response to a field in VASP, 3 runs (102 atoms): 5,298 to 7,174 s each on 16 vCPUs (AMD EPYC, Intel Xeon).", "r²SCAN response to a field in VASP (again, by damped steps, as the Born charges had missed their sum rule) (102 atoms): 8,637 s on 16 vCPUs (AMD EPYC).", "r²SCAN+rVV10 force constants in VASP, 3 runs (102 atoms): 1,873 to 5,562 s each on 16 vCPUs (AMD EPYC, Intel Xeon).", "r²SCAN+rVV10 elastic constants in VASP, 5 runs (102 atoms): 3,642 to 8,451 s each on 16 vCPUs (AMD EPYC, Intel Xeon).", "HSE06 levels in VASP, 3 runs (102 atoms): 869 to 1,122 s each on 16 vCPUs (AMD EPYC, Intel Xeon).", "r²SCAN optical spectrum in VASP, 3 runs (102 atoms): 2,520 to 3,374 s each on 16 vCPUs (AMD EPYC, Intel Xeon)."]}